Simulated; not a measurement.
{"formula": "Ta2WCr", "space_group": "P4/mmm", "property": "Bader charges", "method": {"name": "r²SCAN, with Bader's analysis of the density", "program": "our DFT code", "known_error": "In our tests on over 100 crystals, our DFT code's and VASP's mean charges of an element differed by 0.01 e in the median, and by about 0.3 e at most, in perchlorates, where our DFT code's match a calculation with all the electrons."}, "notes": ["A Bader charge is not an oxidation state: in a salt it's usually smaller, and in an alloy it also counts how the atoms share the space.", "Our own script averages the atoms' charges, and gives any maximum of the density on a bond between two like atoms of a non-metal or metalloid to those atoms.", "Electrons between the atoms, as in an electride, count as an atom's unless the density has a maximum there.", "The values leave out spin–orbit coupling.", "The remaining notes are on the crystal's structure and ground state.", "r²SCAN puts the magnetic metals Cr, Fe and Co too low in energy beside many of their compounds, so one that has been made can seem unstable, most of all where that element is among its competing phases.", "r²SCAN can give a metal moments that are too large, or that the real one lacks, and can choose the wrong order."], "values": {"mean_charges_e": {"Ta": 0.51, "W": -0.8, "Cr": -0.23}, "mean_basin_volumes_Å3": {"Ta": 15.5, "W": 18.8, "Cr": 13.6}}, "structure": {"cell": {"a": 3.168, "c": 6.326}, "sites": [["Ta", "2g", 0, 0, 0.2582], ["W", "1c", 0.5, 0.5, 0], ["Cr", "1d", 0.5, 0.5, 0.5]], "relaxed_in": "r²SCAN", "starting_structure": "a calculated one from the Alexandria database"}, "ground_state": {"method": "r²SCAN", "program": "our DFT code", "energy_above_hull_meV_per_atom": 77, "magnetic_order": "antiferromagnetic"}, "run_times": {"this_property": ["Our DFT code, r²SCAN single point with Bader charges (8 atoms, 1,734 k-points, spin-polarised): 25 s on 16 vCPUs (AMD EPYC)."]}}